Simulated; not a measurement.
{"formula": "Sc5GeTe5", "space_group": "C2/m", "property": "orbital make-up of the electronic states", "method": {"name": "r²SCAN+rVV10, with Löwdin's projections of the states", "program": "our DFT code", "known_error": "In our tests on 61 crystals, our DFT code and VASP agreed within 0.05 eV on a centre and 1 point on a share nine times in ten, but another choice of orbitals often changes a share by 10 to 60% of itself, and typically moves a centre by 0.1 eV, or by 0.3 for an early metal's d and 0.7 for a metal's p."}, "notes": ["Our DFT code projects the states on free atoms' orbitals, made orthogonal by Löwdin's method, and our own script averages over energy, so counts and shares are approximate.", "A shell's centre is the mean energy of the middle 80% of its filled states, over all its element's atoms, and its marks are the means around their 10% and 90% points. Its count includes its share of the bonds, so a formally empty shell has one too.", "Energies are from the Fermi level, and states are counted down to −17 eV. A shell may have gaps between its marks, so its centre is a mean and needn't be a level. Weight in a distant band can pull a mark far out, and the centre too.", "Densities of states are of both spins, and are converged to about 5%, except beside narrow peaks and in dips. Those at the Fermi level are averaged over about 0.1 eV, so beside a steep edge they take in its tail.", "The rest of the states lies in shells that aren't named, such as most elements' outer s, or in no orbital, as between the atoms. Most metals' empty p shells aren't projected on, so their neighbours' counts and shares take in part of that weight.", "The d shell of Sc is wide enough to take in part of the neighbours' states, so its weight in the filled states and at the Fermi level can be too high.", "These states are calculated without spin–orbit coupling, which would split Te 5p."], "structure": {"cell": {"a": 12.93, "b": 5.786, "c": 8.139, "beta": 108.67}, "sites": [["Sc", "2a", 0, 0, 0], ["Sc", "4i", 0.344, 0, 0.1586], ["Sc", "4i", 0.3452, 0, 0.6847], ["Ge", "2b", 0, 0.5, 0], ["Te", "2d", 0, 0.5, 0.5], ["Te", "4i", 0.1649, 0, 0.827], ["Te", "4i", 0.1718, 0, 0.3352]], "relaxed_in": "r²SCAN+rVV10", "starting_structure": "a calculated one from the Alexandria database"}, "values": {"filled_shells": {"Sc 3d": {"electrons_per_atom": 1.8, "centre_eV": -2.85, "lower_mark_eV": null, "upper_mark_eV": -0.8}, "Ge 4s": {"electrons_per_atom": 1.5, "centre_eV": -8.63, "lower_mark_eV": -8.7, "upper_mark_eV": -7.2}, "Ge 4p": {"electrons_per_atom": 3.5, "centre_eV": -2.14, "lower_mark_eV": -4.4, "upper_mark_eV": -1.3}, "Te 5s": {"electrons_per_atom": 1.7, "centre_eV": -11.95, "lower_mark_eV": -12.5, "upper_mark_eV": -10.9}, "Te 5p": {"electrons_per_atom": 4.7, "centre_eV": -3.57, "lower_mark_eV": -5.1, "upper_mark_eV": -1.9}}, "states_at_the_fermi_level_per_eV_per_atom": 0.27, "mean_states_per_eV_per_atom_in_ranges_from_the_fermi_level": {"−1.5 to 0 eV": 0.22, "−0.3 to 0 eV": 0.21, "0 to 0.3 eV": 0.37, "0 to 1.5 eV": 0.91}, "shares_at_the_fermi_level_percent": {"Sc 3d": 85, "Te 5p": 7, "Ge 4p": 2, "the rest": 6}, "states_at_the_fermi_level_per_eV_per_atom_of_its_element": {"Sc 3d": 0.5, "Ge 4s": 0.001, "Ge 4p": 0.059, "Te 5s": 0.001, "Te 5p": 0.039}}, "ground_state": {"method": "r²SCAN+rVV10", "program": "our DFT code", "energy_above_hull_meV_per_atom": 17, "magnetic_order": "none"}, "notes_on_the_results": {"notes": ["Part of Sc 3d lies far down, among the s bands, which pull its lower mark down to −7.2 eV, so that isn't given as a value.", "Within 1.5 eV of the Fermi level the density of states, per eV and atom and averaged over about 0.1 eV, is highest (2.21) at the upper end of that range. Within 1.5 eV of the Fermi level it is lowest (0.042) at −0.65 eV."]}, "run_times": {"this_property": ["Our DFT code, r²SCAN+rVV10 single point with density of states (11 atoms, 245 k-points, 1,521-point k-mesh for the density of states): 55 s on 16 vCPUs (AMD EPYC)."]}}